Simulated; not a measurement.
{"formula": "Ba2Hf3O8", "space_group": "C2/m", "property": "point defect", "of": {"defect": "Hf vacancy", "site": ["Hf", "4h", 0, 0.2616, 0.5]}, "method": {"name": "HSE06 supercell at one k-point, with the atoms held where r²SCAN left them after a search in PBEsol, and corrected for its size", "program": "VASP 6.6.1, with our DFT code for the band gap and the permittivities, and pydefect 0.10.1 for the correction", "known_error": "This sort of defect wasn't checked systematically, but donors' levels deeper than 0.1 eV were 0.3 eV from measured ones on average, and anion vacancies' 0.5 eV; it binds localised holes less deeply than our study in r²SCAN, by up to 2 eV in the widest gaps."}, "notes": ["Only the nearest neighbours are listed, so longer bonds may be left out.", "The remaining notes are on the crystal's structure and ground state.", "The gap in r²SCAN is typically 20 to 30% too narrow, by our tests."], "caution": "Some of these results are doubtful; see the notes after them.", "structure": {"cell": {"a": 12.556, "b": 6.561, "c": 5.521, "beta": 110.33}, "sites": [["Ba", "4i", 0.2811, 0, 0.8343], ["Hf", "2a", 0, 0, 0], ["Hf", "4h", 0, 0.2616, 0.5], ["O", "4i", 0.0907, 0, 0.402], ["O", "4i", 0.3995, 0, 0.5268], ["O", "8j", 0.0947, 0.2153, 0.8855]], "relaxed_in": "r²SCAN", "starting_structure": "a calculated one from the Alexandria database"}, "values": {"host_band_gap_eV": 5.7, "stable_charges": [4, 3, 2, 1, 0, -1, -4], "further_charges_may_be_stable": true, "transition_levels": [{"charges": "+4/+3", "above_valence_band_eV": 0.16, "below_conduction_band_eV": 5.54}, {"charges": "+3/+2", "above_valence_band_eV": 0.65, "below_conduction_band_eV": 5.05}, {"charges": "+2/+1", "above_valence_band_eV": 1.24, "below_conduction_band_eV": 4.46}, {"charges": "+1/0", "above_valence_band_eV": 1.36, "below_conduction_band_eV": 4.34}, {"charges": "0/-1", "above_valence_band_eV": 1.68, "below_conduction_band_eV": 4.03}, {"charges": "-1/-4", "above_valence_band_eV": 2.27, "below_conduction_band_eV": 3.44}]}, "ground_state": {"method": "r²SCAN", "program": "our DFT code", "energy_above_hull_meV_per_atom": 104, "magnetic_order": "none"}, "notes_on_the_results": {"notes": ["Charges from +4 to −4 were calculated, in a supercell of 65 atoms whose images lie 10.2 Å apart. There, at one mean-value k-point, away from Γ, VASP relaxed 84 defect structures with PBEsol, and then, with r²SCAN, the best at each charge that the defect held. A relaxation stops, often at its first step in the second functional, once it is predicted to gain under 4 meV more in the first or 8 meV in the second, and that gain is counted. One that runs out of steps may have up to 50 meV left. The size correction (after Kumagai and Oba) uses a static permittivity of 11.3 to 19.7 by axis. Of two sites it is on the one that is lowest at a charge of −4, by 1.50 eV in PBEsol. Its other charges were started only there, and on another site its levels may differ.", "VASP then ran HSE06 on nine of the defect's structures and on the perfect cell, with the atoms held. Those are the states that were stable in r²SCAN or might become so, and the hybrid hasn't tested any other charge. The valence-band top is the perfect cell's highest level, moved by r²SCAN's step from its k-point to the true top, and the gap of 5.7 eV is HSE06's by our DFT code. These values leave out spin–orbit coupling, which hardly changes the ground state's gap.", "As the Fermi level rises through the gap, the defect's charge goes from +4 to +3, then +2, then +1, then 0, then −1, then −4. (+4/+3) lies 0.16 eV above the valence-band top and 5.54 eV below the conduction-band bottom. (+3/+2) lies 0.65 eV above the valence-band top and 5.05 eV below the conduction-band bottom. (+2/+1) lies 1.24 eV above the valence-band top and 4.46 eV below the conduction-band bottom. (+1/0) lies 1.36 eV above the valence-band top and 4.34 eV below the conduction-band bottom. (0/−1) lies 1.68 eV above the valence-band top and 4.03 eV below the conduction-band bottom. (−1/−4) lies 2.27 eV above the valence-band top and 3.44 eV below the conduction-band bottom. It takes more than one electron at once (negative U), and there the charge −2 lies 0.02 eV higher and −3 lies 0.21 eV higher.", "Counting from the valence-band top, the study from r²SCAN's energies, in the same gap, has (+3/+2) at 0.85 eV; (+2/+1) at 0.89 eV; (+1/0) at 1.49 eV; (0/−1) at 1.64 eV; (−1/−3) unsettled at 2.02 eV; (−3/−4) at 2.40 eV. That study's energy at a charge of −3 isn't plain r²SCAN's, whose self-interaction tends to spread a carrier. The trapped hole's energy is taken from its orbital, as calculated in the same structure without that carrier.", "At a charge of −4, its 6 nearest O (at first 2.05 to 2.23 Å away) move by 0.4 to 0.6 Å outwards. At a charge of −1, with one unpaired electron and 96% of the atoms' spin on two O, one O atom nearby moves 2.1 Å, and then has 1 O at 1.36 Å. At a charge of 0, one O atom nearby moves 3.3 Å, and then has 2 Hf at 1.98 to 2.09 Å and 1 Ba at 2.65 Å, while one other O atom moves 2.4 Å towards the site, and 3 atoms have between them formed 2 O–O bonds of 1.49 Å. At a charge of +1, with one unpaired electron and 71% of the atoms' spin on two O, one O atom nearby moves 3.1 Å, and then has 2 Hf at 1.98 to 2.08 Å and 1 Ba at 2.69 Å, while one other O atom moves 2.6 Å towards the site, and 3 atoms have between them formed 2 O–O bonds of 1.38 to 1.42 Å. At a charge of +2, one O atom nearby moves 2.4 Å, into the empty site, and then has 1 O at 1.51 Å, while one other O atom moves 1.7 Å, and 5 atoms have between them formed 3 O–O bonds of 1.48 to 1.51 Å.", "At a charge of +3, HSE06 leaves a force of 2.0 eV/Å, net of any in the perfect cell, on an atom, so that state might gain up to some tenths of an eV by relaxing. With self-interaction taken out, the study in r²SCAN traps a hole 2.40 eV from the valence-band top, at a charge of −3. Methods can differ by half an eV or more on such a carrier, even on one structure.", "At a charge of −2 or above, the vacancy's holes can bond the anions around it in many ways. So further starting structures brought those anions together, or moved one towards the empty site. The most promising new structures, if any, were also relaxed in r²SCAN, and count where it finds them clearly lower. A still lower one isn't ruled out. That near the valence-band top, and at so high a charge, (+4/+3) may not lie in the gap at all, given the error of the correction for the cell's size.", "The charge +1 is stable by only 0.06 eV, which is within this method's error, so it may not be stable at all. In the study in r²SCAN, the last hole at a charge of +4, +3 and +2 is bound hardly more deeply, if at all, than one that traps itself in the perfect crystal, which gains 0.82 eV with its self-interaction avoided. So it may belong or pass to the host, and those charges may not be stable. HSE06 often makes so wide a gap too narrow, by a few tenths of an eV or, in the widest, by over 2 eV, so levels may lie further from one edge or both than is given, and one just inside the true gap may be missed."]}, "run_times": {"this_property": ["Our DFT code, r²SCAN single point (13 atoms, 48 k-points): 9 s on 4 vCPUs (Intel Xeon Platinum 8375C).", "Our DFT code, HSE06 single point with band energies (13 atoms, 30 k-points, bands at 5 k-points): 1.7 min on 16 vCPUs (Intel Xeon).", "Our DFT code, r²SCAN single point with band energies (13 atoms, 100 k-points, bands at 4 k-points): 18 s on 4 vCPUs (Intel Xeon).", "Our DFT code, r²SCAN DFPT Γ-point phonons, permittivity and Born charges with their ground state (13 atoms, 48 k-points, further k-points of its own for the field's response): 4 s on one H100 GPU.", "pydefect, finite-size charge corrections, 95 runs: 2 to 4 s each on 4 vCPUs, summing to 4.1 min.", "Its runs, timed or not, include those on the perfect crystal, and the semilocal search for the defect's structures."]}}